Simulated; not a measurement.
{"material": "amorphous SiO₂/largely crystalline HfO₂ with an oxide layer of 50% Li and 50% P", "family": "dipole layers between amorphous silica and largely crystalline hafnia", "design": {"dopant": "Li", "codopant": "P", "share": 50}, "added_cations_1e14_per_cm2": {"Li": 3.63, "P": 3.63}, "method": "Learned potentials made this structure. NEP89 quenched the two films, and PET-MAD relaxed them, and then, with every mass set to 25 u, melted the middle of the stack at 5000 K, held it at 3200 K for 4.5 ps, cooled it to 1400 K in 9 ps and then to 100 K, and relaxed it. r²SCAN at 500 eV (PAW, Γ point, dipole correction) then relaxed it for up to 12 steps, towards 0.12 eV/Å. Atoms tagged 0 stayed where the potentials put them, and those tagged 2 moved as one body. The undoped stacks' and crystalline oxides' values were calculated beforehand in the DFT code, with the same PAW files. A threshold shift is the vacuum step of a blank, which is the same stack with a layer of HfO₂, less this stack's. In trials with P alone, no chain of bonds joined the silica to the hafnia in 3 of 16 cells. The shift of such a cell is that of two separate faces with the oxide between them, and not of a bonded gate stack.", "check_against_measurements": "This method missed its check: for six elements, differences between mean shifts were 0.32 V off, where 0.25 was allowed and predicting no change gives 0.44. That supports a large change's direction, and not its size. The other quantities are unchecked. No measured shift was compared for Li. No measured shift was compared for P.", "limits": "There is no silicon channel, gate metal or fixed charge, and the layer was put at the interface by hand. The potentials have no explicit long-range electrostatics. PET-MAD's energies favour large dipoles more than r²SCAN's do, so it probably exaggerates differences between layers. The slab's free faces can set its gap. The melt's height is fixed by an assumed volume for each oxide, which the added thickness mostly repeats.", "note": "This is one small glass. Its step scatters from glass to glass by 0.6 to 1.2 V, depending on the layer, so only the mean of many is a prediction. A state's shares are as the DFT code divides it among the atoms, and another division would give other shares.", "zero_of_the_shifts": "The blank only adds HfO₂ to HfO₂, which should shift nothing, yet its vacuum step lies 0.26 ± 0.05 V from that of the stack with no layer, for an unknown cause. So the zero of these shifts is unsure by about that much, and those from the blank were mostly more negative than the measured ones.", "threshold_shift_of_all_cells_V": {"mean": -0.717, "standard_error": 0.1, "cells": 127, "mean_from_the_stack_with_no_layer": -0.445}, "r2SCAN": {"vacuum_step_hafnia_less_silica_eV": -0.153, "slab_gap_eV": 4.361, "highest_filled_state_shares": {"O": 0.95, "Si": 0.0, "Hf": 0.05, "P": 0.0, "Li": 0.0}, "lowest_empty_state_shares": {"O": 0.39, "Si": 0.0, "Hf": 0.61, "P": 0.0, "Li": 0.0}, "threshold_shift_V": -0.614, "largest_force_left_eV_per_angstrom": 0.078, "dopants": {"Li": {"effective_coordination_number": 2.41, "oxygen_bond_angstrom": 1.897, "share_of_its_oxygens_on_Si": 0.3, "share_of_its_oxygens_on_Hf": 0.5}, "P": {"effective_coordination_number": 3.89, "oxygen_bond_angstrom": 1.538, "share_of_its_oxygens_on_Si": 0.19, "share_of_its_oxygens_on_Hf": 0.62}}, "Si_O_Si_bridges": 44, "oxygens_on_one_Si": 8, "O_O_bonds": 0}, "structure_from_the_learned_potentials": {"cell_angstrom": [10.5, 10.5, 29.0], "elements": "O Si Si O O Si Si O O Si O O O O O O Si Si O O O O O Si O O O O O Si O O Si Si Si O O O O O Si O Si O O Si O Si O O O O O O Si Si Si O Si O Si O O O O O Si Si Si O O O O O Hf O O O O O Hf O Hf O Hf O O O O Hf O O O O O Hf O Hf Hf O Hf O O Hf Hf O O O O Hf O O Hf O O Hf Hf O Hf Hf O Hf Hf O O O Hf O O O O Hf O Hf O O Hf Hf O O O O O O P Li P O O P O Li P O O O O O O O O O Li Li", "tags": "10001001011011011111001100001111101001110010110010011001110010110010011122221221212122121122222112222121121211221221121211111121211221122211111111111111111111111111", "positions_angstrom": [[1.024, 3.824, 10.789], [0.858, 0.258, 6.705], [0.683, 7.931, 6.357], [0.767, 7.976, 7.987], [7.103, 2.131, 15.759], [5.648, 7.048, 6.611], [1.409, 3.101, 6.77], [1.807, 5.21, 13.117], [6.904, 7.275, 5.559], [4.835, 0.676, 13.129], [1.246, 8.432, 12.236], [8.52, 2.298, 8.232], [4.83, 2.195, 13.704], [4.406, 0.225, 9.271], [2.857, 6.079, 8.076], [3.249, 0.364, 12.882], [1.033, 4.004, 12.409], [5.672, 0.229, 10.169], [8.917, 7.099, 12.116], [2.29, 8.857, 9.904], [10.346, 3.455, 6.512], [1.143, 9.414, 5.823], [1.506, 9.604, 15.708], [0.151, 9.605, 11.794], [4.306, 6.373, 5.955], [8.108, 4.556, 7.011], [7.948, 8.412, 7.644], [8.141, 2.042, 5.759], [9.47, 7.813, 14.785], [7.67, 2.605, 9.593], [7.669, 4.867, 11.909], [2.143, 6.408, 10.601], [4.958, 6.734, 11.555], [8.178, 8.204, 6.023], [8.763, 8.15, 13.377], [1.36, 10.481, 8.228], [1.685, 6.778, 5.829], [2.603, 1.767, 10.655], [6.569, 9.406, 9.673], [3.892, 7.962, 11.878], [8.206, 0.493, 6.313], [6.148, 6.028, 7.76], [8.551, 3.578, 12.275], [6.993, 0.261, 7.408], [10.0, 3.996, 12.832], [2.413, 7.89, 11.228], [1.627, 2.932, 8.357], [8.802, 3.104, 6.836], [10.273, 9.378, 10.207], [5.395, 8.51, 7.341], [6.852, 3.969, 9.262], [8.645, 2.724, 10.9], [4.638, 6.358, 9.998], [9.749, 0.4, 6.827], [2.838, 5.842, 6.482], [2.151, 3.094, 9.865], [7.844, 6.297, 11.163], [6.496, 7.141, 11.445], [6.639, 9.308, 8.076], [1.596, 1.596, 6.137], [2.176, 1.328, 12.16], [2.412, 4.269, 6.197], [5.594, 0.22, 11.808], [6.616, 1.506, 9.929], [9.667, 7.594, 5.833], [8.064, 9.692, 5.318], [3.234, 5.711, 9.595], [0.899, 9.18, 9.078], [7.376, 5.182, 8.328], [8.149, 6.087, 9.541], [1.938, 2.723, 12.998], [3.386, 4.128, 9.793], [4.413, 6.437, 21.871], [4.083, 8.187, 23.682], [2.934, 9.937, 23.256], [6.892, 4.687, 23.636], [8.144, 8.907, 18.564], [9.336, 8.19, 23.679], [6.934, 9.94, 21.676], [0.39, 2.788, 17.811], [0.271, 1.187, 22.149], [3.452, 6.133, 15.335], [5.527, 4.686, 22.157], [7.444, 6.549, 16.308], [2.937, 2.937, 23.253], [1.64, 4.692, 23.632], [2.708, 6.607, 18.902], [6.94, 6.431, 21.674], [9.406, 9.512, 12.769], [6.578, 9.925, 19.496], [4.41, 2.937, 21.863], [4.409, 9.94, 21.871], [9.662, 6.441, 21.866], [1.638, 1.187, 23.622], [9.335, 4.692, 23.682], [9.726, 10.16, 19.428], [5.11, 10.32, 18.157], [8.19, 6.438, 23.259], [5.525, 1.189, 22.161], [9.333, 1.183, 23.677], [8.189, 2.938, 23.264], [5.554, 4.472, 15.02], [1.685, 2.941, 21.669], [6.592, 2.928, 19.558], [4.567, 6.385, 19.547], [6.941, 2.938, 21.678], [3.146, 1.309, 18.943], [9.661, 2.941, 21.874], [0.481, 1.119, 20.057], [5.138, 2.57, 15.662], [9.655, 9.937, 21.861], [6.894, 8.187, 23.628], [1.538, 2.88, 19.432], [1.685, 9.934, 21.669], [1.689, 6.437, 21.669], [2.852, 5.07, 17.136], [9.594, 4.302, 17.53], [4.08, 1.192, 23.682], [8.761, 7.853, 16.872], [2.937, 6.436, 23.257], [0.452, 4.669, 19.899], [5.598, 6.257, 15.847], [0.659, 6.586, 19.074], [8.108, 0.796, 19.505], [8.098, 3.591, 18.588], [0.78, 0.555, 12.018], [0.276, 4.691, 22.155], [0.096, 8.312, 20.007], [1.642, 8.189, 23.626], [7.911, 2.8, 13.558], [2.229, 9.368, 18.201], [8.188, 9.937, 23.258], [6.891, 1.192, 23.637], [3.529, 4.696, 13.999], [4.872, 5.897, 17.633], [4.082, 4.683, 23.676], [0.275, 8.191, 22.151], [5.523, 8.188, 22.157], [0.412, 7.937, 17.252], [3.252, 3.599, 15.759], [5.563, 4.657, 20.029], [9.494, 1.53, 15.106], [5.475, 8.119, 19.971], [5.3, 2.37, 17.92], [6.399, 9.128, 14.831], [2.495, 10.166, 19.876], [1.178, 9.33, 17.143], [8.879, 3.888, 15.689], [5.646, 10.411, 14.366], [8.411, 2.541, 15.052], [3.884, 1.111, 16.464], [0.298, 1.373, 16.399], [4.282, 1.107, 17.943], [0.945, 5.367, 17.253], [3.029, 3.95, 18.735], [5.7, 1.187, 20.153], [5.293, 8.129, 15.136], [7.357, 9.36, 15.967], [4.672, 5.571, 12.616], [7.174, 8.542, 13.607], [10.471, 10.313, 17.55], [9.294, 6.272, 18.159], [0.925, 8.243, 14.586], [3.648, 9.381, 8.542]]}, "structure_after_r2SCAN": {"cell_angstrom": [10.5, 10.5, 29.0], "elements": "O Si Si O O Si Si O O Si O O O O O O Si Si O O O O O Si O O O O O Si O O Si Si Si O O O O O Si O Si O O Si O Si O O O O O O Si Si Si O Si O Si O O O O O Si Si Si O O O O O Hf O O O O O Hf O Hf O Hf O O O O Hf O O O O O Hf O Hf Hf O Hf O O Hf Hf O O O O Hf O O Hf O O Hf Hf O Hf Hf O Hf Hf O O O Hf O O O O Hf O Hf O O Hf Hf O O O O O O P Li P O O P O Li P O O O O O O O O O Li Li", "tags": "10001001011011011111001100001111101001110010110010011001110010110010011122221221212122121122222112222121121211221221121211111121211221122211111111111111111111111111", "positions_angstrom": [[0.935, 3.758, 10.755], [0.858, 0.258, 6.705], [0.683, 7.931, 6.357], [0.767, 7.976, 7.987], [6.946, 1.866, 15.582], [5.648, 7.048, 6.611], [1.409, 3.101, 6.77], [1.748, 5.165, 13.018], [6.904, 7.275, 5.559], [4.701, 0.516, 13.045], [1.196, 8.425, 12.208], [8.52, 2.298, 8.232], [4.689, 2.052, 13.552], [4.494, 0.233, 9.13], [2.857, 6.079, 8.076], [3.113, 0.224, 12.792], [0.946, 3.956, 12.37], [5.688, 0.209, 10.128], [8.892, 7.107, 12.017], [2.292, 8.876, 9.91], [10.346, 3.455, 6.512], [1.143, 9.414, 5.823], [1.308, 9.263, 15.525], [0.098, 9.594, 11.77], [4.306, 6.373, 5.955], [8.108, 4.556, 7.011], [7.948, 8.412, 7.644], [8.141, 2.042, 5.759], [9.339, 7.674, 14.666], [7.665, 2.601, 9.588], [7.661, 4.848, 11.902], [2.076, 6.421, 10.568], [4.912, 6.669, 11.558], [8.178, 8.204, 6.023], [8.68, 8.134, 13.286], [1.36, 10.481, 8.228], [1.685, 6.778, 5.829], [2.593, 1.734, 10.62], [6.607, 9.398, 9.672], [3.849, 7.896, 11.896], [8.206, 0.493, 6.313], [6.148, 6.028, 7.76], [8.502, 3.526, 12.25], [6.993, 0.261, 7.408], [9.941, 3.898, 12.868], [2.381, 7.883, 11.225], [1.627, 2.932, 8.357], [8.802, 3.104, 6.836], [10.247, 9.36, 10.176], [5.395, 8.51, 7.341], [6.852, 3.969, 9.262], [8.68, 2.742, 10.848], [4.591, 6.348, 9.989], [9.749, 0.4, 6.827], [2.838, 5.842, 6.482], [2.114, 3.075, 9.867], [7.813, 6.266, 11.131], [6.449, 7.073, 11.422], [6.639, 9.308, 8.076], [1.596, 1.596, 6.137], [2.11, 1.276, 12.104], [2.412, 4.269, 6.197], [5.478, 0.089, 11.735], [6.632, 1.502, 10.0], [9.667, 7.594, 5.833], [8.064, 9.692, 5.318], [3.185, 5.711, 9.6], [0.899, 9.18, 9.078], [7.376, 5.182, 8.328], [8.153, 6.075, 9.52], [1.912, 2.69, 12.935], [3.328, 4.132, 9.842], [4.123, 6.009, 21.63], [3.793, 7.758, 23.441], [2.644, 9.508, 23.015], [6.602, 4.259, 23.395], [7.878, 8.508, 18.421], [9.046, 7.761, 23.438], [6.644, 9.512, 21.436], [0.184, 2.36, 17.592], [-0.019, 0.759, 21.909], [3.311, 5.856, 15.18], [5.237, 4.258, 21.917], [7.29, 6.322, 16.051], [2.647, 2.508, 23.013], [1.35, 4.264, 23.391], [2.522, 6.223, 18.702], [6.65, 6.003, 21.434], [9.343, 9.502, 12.722], [6.272, 9.51, 19.258], [4.12, 2.509, 21.622], [4.119, 9.511, 21.631], [9.372, 6.012, 21.625], [1.348, 0.759, 23.381], [9.045, 4.264, 23.442], [9.429, 9.775, 19.227], [4.827, 9.919, 17.881], [7.9, 6.009, 23.018], [5.235, 0.761, 21.92], [9.043, 0.754, 23.437], [7.899, 2.51, 23.023], [5.428, 4.206, 14.894], [1.395, 2.513, 21.429], [6.4, 2.466, 19.351], [4.382, 5.956, 19.344], [6.651, 2.509, 21.437], [2.907, 0.942, 18.706], [9.371, 2.513, 21.633], [0.225, 0.702, 19.807], [4.978, 2.314, 15.549], [9.365, 9.509, 21.62], [6.604, 7.758, 23.387], [1.341, 2.469, 19.186], [1.395, 9.506, 21.428], [1.399, 6.008, 21.429], [2.67, 4.781, 16.95], [9.426, 3.936, 17.441], [3.79, 0.763, 23.441], [8.614, 7.551, 16.727], [2.647, 6.008, 23.016], [0.183, 4.246, 19.629], [5.433, 6.013, 15.658], [0.472, 6.205, 18.885], [7.802, 0.438, 19.28], [7.88, 3.224, 18.415], [0.683, 0.574, 11.942], [-0.014, 4.263, 21.914], [-0.165, 7.92, 19.77], [1.352, 7.761, 23.385], [7.782, 2.663, 13.418], [1.968, 9.048, 18.018], [7.898, 9.508, 23.017], [6.601, 0.763, 23.396], [3.452, 4.42, 13.828], [4.736, 5.583, 17.438], [3.792, 4.254, 23.436], [-0.015, 7.762, 21.91], [5.233, 7.76, 21.917], [0.297, 7.495, 17.015], [3.126, 3.331, 15.573], [5.326, 4.2, 19.8], [9.31, 1.258, 14.882], [5.22, 7.723, 19.744], [5.1, 1.961, 17.712], [6.244, 8.947, 14.706], [2.193, 9.825, 19.667], [0.953, 8.933, 16.939], [8.727, 3.607, 15.581], [5.451, 10.243, 14.306], [8.255, 2.297, 14.898], [3.631, 0.825, 16.229], [0.034, 0.937, 16.214], [4.034, 0.729, 17.697], [0.759, 4.981, 17.059], [2.812, 3.586, 18.505], [5.394, 0.752, 19.915], [5.18, 7.869, 14.844], [7.134, 9.137, 15.898], [4.632, 5.464, 12.567], [7.104, 8.562, 13.463], [10.135, 9.803, 17.31], [9.106, 5.934, 17.968], [0.848, 7.797, 14.467], [3.609, 9.42, 8.492]]}, "run_times": ["melt and quench of 2 cells with the learned potential PET-MAD, 64 runs (164 atoms): 2,331 to 5,961 s each on 4 vCPUs (AMD EPYC, Intel Xeon).", "r²SCAN relaxation, 128 runs (164 atoms): 110 to 1,378 s each on 16 vCPUs (AMD EPYC, Intel Xeon).", "HSE06 single point, 4 runs (164 atoms): 411 to 694 s each on 16 vCPUs (AMD EPYC, Intel Xeon)."]}